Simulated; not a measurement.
{"formula": "AgCuInGaTe4", "space_group": "I-4", "property": "point defect", "of": {"defect": "F on Te's site"}, "method": {"name": "HSE06 supercell at one k-point, with the atoms held where r²SCAN+rVV10 left them after a search in PBEsol, and corrected for its size", "program": "VASP 6.6.1, with our DFT code for the band gap and the permittivities, and pydefect 0.10.1 for the correction", "known_error": "Twenty donors' levels were 0.13 eV from measured ones on average, but the eight deeper than 0.1 eV were 0.3 off and the worst 1.2."}, "notes": ["Charges from +1 to −1 were calculated, in a supercell of 48 atoms whose images lie 11.6 Å apart. There, at one mean-value k-point, away from Γ, VASP relaxed eleven defect structures with PBEsol, and then, with r²SCAN+rVV10, the best at each charge that the defect held. A relaxation stops, often at its first step in the second functional, once it is predicted to gain under 4 meV more in the first or 8 meV in the second, and that gain is counted. One that runs out of steps may have up to 50 meV left. The size correction (after Kumagai and Oba) uses a static permittivity of 12.8 to 13.4 by axis.", "Only the nearest neighbours are listed, so longer bonds may be left out.", "The remaining notes are on the crystal's structure and ground state.", "r²SCAN+rVV10 puts Cu's and Ag's filled d levels too high, so such a compound's gap is typically 0.6 to 1.1 eV too narrow, and can close.", "With spin–orbit coupling a gap in r²SCAN+rVV10 is usually too narrow, so it needn't be nearer the real one than the gap without."], "structure": {"cell": {"a": 6.256, "c": 12.25}, "sites": [["Ag", "2a", 0, 0, 0], ["Cu", "2c", 0, 0.5, 0.25], ["In", "2d", 0, 0.5, 0.75], ["Ga", "2b", 0, 0, 0.5], ["Te", "8g", 0.2241, 0.2581, 0.3744]], "relaxed_in": "r²SCAN+rVV10", "starting_structure": "a calculated one from the Materials Project"}, "values": {"host_band_gap_eV": 1.1, "stable_charges": [1, -1], "transition_levels": [{"charges": "+1/-1", "above_valence_band_eV": 0.64, "below_conduction_band_eV": 0.47}]}, "ground_state": {"method": "r²SCAN+rVV10", "program": "our DFT code", "energy_above_hull_meV_per_atom": 5, "magnetic_order": "none"}, "notes_on_the_results": {"notes": ["VASP then ran HSE06 on three of the defect's structures and on the perfect cell, with the atoms held. Those are the states that were stable in r²SCAN or might become so, and the hybrid hasn't tested any other charge. The valence-band top is the perfect cell's highest level, moved by r²SCAN's step from its k-point to the true top, and the gap of 1.1 eV is HSE06's by our DFT code. These values leave out spin–orbit coupling, which narrows the ground state's gap by 0.18 eV.", "As the Fermi level rises through the gap, the defect's charge goes from +1 to −1. (+1/−1) lies 0.64 eV above the valence-band top and 0.47 eV below the conduction-band bottom. It takes more than one electron at once (negative U), and there the charge 0 lies 0.16 eV higher.", "Counting from the valence-band top, the study from r²SCAN+rVV10's energies, in the same gap, has (+1/−1) at 0.52 eV.", "At a charge of +1, it has 1 Ga at 1.95 Å and 1 In at 2.27 Å, where Te had 1 Cu at 2.57 Å, 1 Ga at 2.63 Å, 1 Ag at 2.76 Å and 1 In at 2.81 Å (of which 1 Ag is now 3.99 Å away and 1 Cu is now 4.01 Å away), and lies 1.1 Å off the site. At a charge of −1, it has 1 Ga at 1.86 Å and 1 In at 2.44 Å, where Te had 1 Cu at 2.57 Å, 1 Ga at 2.63 Å, 1 Ag at 2.76 Å and 1 In at 2.81 Å (of which 1 Ag is now 3.54 Å away and 1 Cu is now 3.57 Å away), and lies 1.1 Å off the site, and one In atom has moved 1.5 Å towards the defect's site."]}, "run_times": {"this_property": ["Our DFT code, r²SCAN single point, 2 runs (8 atoms): 13 s (36 k-points) and 27 s (144 k-points) on 4 vCPUs (Intel Xeon Platinum 8488C).", "Our DFT code, r²SCAN single point with band energies, 3 runs (8 atoms): from 14 s (5×5×5 k-mesh, bands at 3 k-points) to 46 s (75 k-points, bands at 4 k-points) on 4 vCPUs, summing to 1.7 min.", "Our DFT code, HSE06 single point with band energies (8 atoms, 75 k-points, bands at 1 k-point): 69 s on 16 vCPUs (Intel Xeon).", "Our DFT code, r²SCAN DFPT Γ-point phonons, permittivity and Born charges with their ground state (8 atoms, 144 k-points, further k-points of its own for the field's response): 2.8 min on 16 vCPUs (Intel Xeon).", "pydefect, finite-size charge corrections, 12 runs: 2 to 3 s each on 4 vCPUs, summing to 28 s.", "Its runs, timed or not, include those on the perfect crystal, and the semilocal search for the defect's structures."]}}